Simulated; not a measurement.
{"formula": "CaCuP2O7", "space_group": "P2_1/c", "property": "magnetic ground state among collinear orders", "method": {"name": "r²SCAN+U (U = 3 eV on Cu)", "program": "dft", "known_error": "It can choose the wrong order, or give one to a crystal that really has none, and on three antiferromagnets of divalent Cu in our tests, r²SCAN with a U made the strongest coupling 1.3 to 1.9 times the measured one. Its competing phases and elements may have used one too. Put on one zero, their energies agreed within 0.13 meV per atom in nine of ten, but about one magnetic run in fifty ended in another state."}, "notes": ["The moments are spins alone, and a site's is that within a sphere whose radius is about 0.4 of its atom's shortest bond.", "A label such as O3 counts that element's sites, in the structure's order.", "In our tests on ten oxides and oxychlorides of divalent Cu, the gap in r²SCAN with a U missed measured ones by 0.4 eV on average, and was from 1.0 too narrow to 0.4 too wide."], "caution": "Some of these results are doubtful; see the notes after them.", "values": {"magnetic_order": "antiferromagnetic", "kind_of_order_is_decided_in_this_method": false, "net_moment_μB_per_formula_unit": 0.0, "site_moments_μB": {"Cu": [0.75, -0.75], "O3": [0.05, -0.05], "O5": [0.04, -0.04], "O6": [0.05, -0.05], "O7": [0.04, -0.04]}, "list_of_orders": [{"order": "spins opposed in all of the Cu–Cu pairs at 4.16 Å, none at 4.66 Å and all at 5.33 Å", "energy_meV_per_magnetic_atom": -0.5}, {"order": "the ground state's order (spins opposed in none of the Cu–Cu pairs at 4.16 Å, none at 4.66 Å and all at 5.33 Å)", "energy_meV_per_magnetic_atom": -0.5}, {"order": "spins opposed in all of the Cu–Cu pairs at 4.16 Å, none at 4.66 Å and half at 5.33 Å", "energy_meV_per_magnetic_atom": -0.2}, {"order": "spins opposed in none of the Cu–Cu pairs at 4.16 Å, none at 4.66 Å and half at 5.33 Å", "energy_meV_per_magnetic_atom": -0.2}, {"order": "parallel spins", "energy_meV_per_magnetic_atom": 0}]}, "structure": {"cell": {"a": 5.225, "b": 8.044, "c": 13.274, "beta": 111.66}, "sites": [["Ca", "4e", 0.013, 0.179, 0.2245], ["Cu", "4e", 0.3134, 0.6402, 0.6105], ["P", "4e", 0.3267, 0.2017, 0.0154], ["P", "4e", 0.4121, 0.0275, 0.6647], ["O", "4e", 0.1151, 0.1861, 0.9025], ["O", "4e", 0.1802, 0.0434, 0.7064], ["O", "4e", 0.2511, 0.1026, 0.0996], ["O", "4e", 0.3112, 0.1056, 0.5461], ["O", "4e", 0.3286, 0.6225, 0.7657], ["O", "4e", 0.3739, 0.6655, 0.4715], ["O", "4e", 0.4981, 0.6497, 0.1548]], "relaxed_in": "r²SCAN+U (U = 3 eV on Cu)", "starting_structure": "a measured one from the Crystallography Open Database"}, "ground_state": {"method": "r²SCAN+U", "program": "dft", "energy_above_hull_meV_per_atom": 0}, "notes_on_the_results": {"notes": ["By their coarse meshes of k-points, the list's energies can be several meV off.", "The lowest orders that were compared lie within 1 meV per magnetic atom of each other, so in this method the crystal would order only below about 10 K, if at all, unless other pairs of spins couple more strongly.", "The magnetic order is undecided, since the lowest states are too close to rank with confidence. One of them has a net moment of 0.5 μB per formula unit, and the values are for another. Spins are parallel out to 5.22 Å, and opposed in all of the Cu–Cu pairs at 5.33 Å and in none at 6.76 Å. The spins form (001) layers 2.7 to 3.4 Å apart, two up and two down.", "This is the lowest state found from 14 collinear starts. The list's distances and energies, per Cu, are from rougher runs with fewer k-points, on the structure relaxed from parallel spins. With the full k-points, and relaxed only where that promised a gain, this state lies 0.5 meV per Cu below parallel spins. Relaxing this order promised next to no gain, so its structure is the one to which the parallel start relaxed. The gap depends on the order: in r²SCAN+U and on the same k-points, another state, with a net moment of 0.5 μB per formula unit, has a gap that is 0.08 eV narrower. In the rougher runs, an opposed order at −0.5 meV per Cu has a gap in r²SCAN+U that is 0.14 eV wider than parallel spins'. The list leaves out further states, from −0.1 up.", "The electrons with a U may settle in several states, and this is the lowest that a search found in this cell."]}}